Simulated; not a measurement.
{"property": "hyperfine couplings of a paramagnetic defect, as ESR and ENDOR would see them", "host": "wurtzite GaN", "formula": "GaN", "defect": "Ca on a site of Ga next to Sc on a site of Ga", "symbol": "Ca_Ga–Sc_Ga", "charge": 1, "spin_S": "1", "method": "Every coupling is calculated by DFT, and not measured, in the plane-wave PAW program VASP 6.6.1 (a patched build), with the tensors as in Szász, Hornos, Marsman and Gali (Phys. Rev. B 88, 075202). Each is under its method's name: the screened hybrid HSE06; DD-PBE0, an unscreened hybrid with a share of 1/ε∞ = 0.184 of exact exchange (with ε∞ from r²SCAN in our DFT code); the meta-GGA r²SCAN; or the GGA PBEsol. With less exact exchange a trapped carrier tends to spread further. The cell has 156 sites, on r²SCAN's lattice from our DFT code, with the Γ point alone, a cutoff of 405 eV and the PAW files Ca_sv_GW, Ga_d_GW, N and Sc_sv. The starting structure and the spin came from an earlier search over sites, shapes and spins, in r²SCAN and HSE06 in our DFT code. HSE06 relaxed it at that spin, aiming at forces under 0.05 eV/Å. Each method was then made self-consistent at that one structure and spin, from HSE06's orbitals. To show the one k-point's error, which is probably smaller in the hybrids, PBEsol was also run on a 2×2×2 Monkhorst–Pack mesh. The contact term includes VASP's perturbative term for the core's polarisation at N and Sc, which VASP finds with a GGA's potential in every method. It leaves out the frozen core's polarisation at Ca and Ga. No zero-field splitting is given, since this method can't give one for spins on heavier atoms or on separate anions. The calculation is scalar-relativistic, with no spin–orbit coupling, and so has no g shift and no orbital term. It has no vibrations either. Nuclear spins, moments and abundances are from EasySpin's table, after Stone (IAEA INDC(NDS)-0658 and 0650).", "lab_check": "For nuclei other than transition-metal guests' own, the method passed its check against 73 measured couplings of 45 centres: HSE06's median error in a coupling's size was 7%, with 65 within 30%. DD-PBE0's was 7%, r²SCAN's 10% and PBEsol's 19%. HSE06's median error in 16 measured quadrupole couplings' sizes was 8%, and 58 of 71 centres had the point group of their source's model. Signs weren't checked, and many of the measured values were read from abstracts or from others' tables. Another 8 measured centres have no finished calculation.", "known_error": "In tests in HSE06 on a few centres, the largest coupling of the atom with the most spin changed by up to 7% in a cell twice as large (5 centres, in SiC, AlN, Si₃N₄ and HfO₂), by up to 3% with a higher cutoff and finer grids (9 centres), and by under 1% when relaxed further (10). In the first two of those tests, weaker couplings changed by up to 11% and 6%. All of those were at the Γ point. For five more centres in smaller cells of InGaZnO₄, In₂O₃ and ZnO, three of them at a mean-value point, the higher cutoff and finer grids changed none by over 4%. In narrower gaps the spin reaches further, and the errors are larger: for Se⁺ in Si, in PBEsol, 512 sites on a mesh changed the nearest Si's coupling by about 20%, and a weaker one by over a factor of two. Each PAW file was tested on a few small radicals or free ions, against all-electron X2C in PySCF in the same functional, with the coupling's operator by our own code. Each isotope below has VASP's error in a for the worst test with s-like spin, and for the worst with pure p or d spin, whose a comes from polarisation alone, where there was such a test. Those errors are percentages of the all-electron HSE06 value, and a positive one lies on the side away from zero. With p or d spin, much of r²SCAN's and PBEsol's difference from HSE06 in a is this error in the core's treatment, so b and the atoms' spins compare the functionals more fairly. The field gradients weren't tested in that way. Quadrupole couplings of B, Zn, Ga, Ge and In may be somewhat off. Searching 61 defects again, with three times the random moves, found a lower state at 7 of their 183 stable charges (4%).", "definitions": "Couplings are for H = S·A·I, with the state's whole spin S, and include the sign of the isotope's magnetic moment. The isotropic part a is the contact term. The axial part b is half of the dipolar principal value of largest size, so an axial tensor has a + 2b along its axis and a − b across it. At g = 2, 28.0 MHz splits a line by 1 mT. Vzz is the electric field gradient's principal value of largest size, and η is |Vxx − Vyy|/|Vzz|. In the methods other than HSE06, b and Vzz are from the principal values whose axes lie nearest to HSE06's. An atom's spin is the net spin, in electrons, of all the space that is nearer to it than to any other atom, so a vacancy's is shared among its neighbours. The parts by angular momentum are those within its PAW sphere, which misses much of a diffuse orbital and can take in some of a neighbour's. Places are in Å from the defect's middle. They and the axes are in the Cartesian frame of the primitive cell below. A small v is a vacancy.", "structure_in_HSE06": {"in_words": "One Ca lies on a 4-fold site of Ga, with 5 N at 2.20 to 2.92 Å. One Sc lies on a 4-fold site of Ga, with 4 N at 2.02 to 2.08 Å. Those two atoms are 3.37 Å apart.", "atoms_as_element_x_y_z_spin": ["Ca -0.84 0.48 -1.38 0.09", "Sc 0.84 -0.48 1.38 0.00", "N -0.85 0.49 0.85 0.01", "N 2.54 0.50 0.75 0.00", "N 0.84 -2.45 0.74 0.00", "N 0.84 -0.48 3.46 0.00", "N 1.02 -0.59 -1.83 0.03", "N -0.75 2.67 -1.93 0.75", "N -2.69 -0.68 -1.93 0.75"]}, "spin_on_all_atoms_by_element": {"HSE06": {"Ca": 0.09, "Ga": -0.05, "N": 1.96, "Sc": 0.0}, "DD-PBE0": {"Ca": 0.08, "Ga": -0.04, "N": 1.96, "Sc": 0.0}, "r²SCAN": {"Ca": 0.07, "Ga": -0.06, "N": 1.99, "Sc": 0.0}, "PBEsol": {"Ca": 0.06, "Ga": 0.0, "N": 1.94, "Sc": 0.0}, "PBEsol on the mesh": {"Ca": 0.06, "Ga": 0.01, "N": 1.93, "Sc": 0.0}}, "isotopes": {"⁴³Ca": {"I": "7/2", "γ/2π_MHz/T": -2.869, "Q_barn": -0.0408, "natural_abundance_percent": 0.135, "tests_on_radicals": {"with s-like spin": {"all_electron_a_in_HSE06_MHz": -299, "VASP's_error_percent": {"HSE06": 2, "r²SCAN": 3, "PBEsol": 3}}, "VASP's_error_in_b_in_HSE06_percent": -3}}, "⁴⁵Sc": {"I": "7/2", "γ/2π_MHz/T": 10.359, "Q_barn": -0.22, "natural_abundance_percent": 100.0, "tests_on_radicals": {"with pure d spin": {"all_electron_a_in_HSE06_MHz": -230, "VASP's_error_percent": {"HSE06": 3, "r²SCAN": -24, "PBEsol": 4}}, "with s-like spin": {"all_electron_a_in_HSE06_MHz": 1569, "VASP's_error_percent": {"HSE06": -4, "r²SCAN": 1, "PBEsol": -4}}, "VASP's_error_in_b_in_HSE06_percent": 13}}, "⁶⁹Ga": {"I": "3/2", "γ/2π_MHz/T": 10.248, "Q_barn": 0.171, "natural_abundance_percent": 60.108, "tests_on_radicals": {"with s-like spin": {"all_electron_a_in_HSE06_MHz": 1783, "VASP's_error_percent": {"HSE06": -1, "r²SCAN": -3, "PBEsol": 0}}, "with pure p spin": {"all_electron_a_in_HSE06_MHz": -310, "VASP's_error_percent": {"HSE06": 22, "r²SCAN": 31, "PBEsol": 5}}, "VASP's_error_in_b_in_HSE06_percent": -2}}, "¹⁴N": {"I": "1", "γ/2π_MHz/T": 3.078, "Q_barn": 0.02044, "natural_abundance_percent": 99.632, "tests_on_radicals": {"with s-like spin": {"all_electron_a_in_HSE06_MHz": 127, "VASP's_error_percent": {"HSE06": 2, "r²SCAN": 13, "PBEsol": 5}}, "with pure p spin": {"all_electron_a_in_HSE06_MHz": 26.2, "VASP's_error_percent": {"HSE06": 6, "r²SCAN": 67, "PBEsol": 22}}, "VASP's_error_in_b_in_HSE06_percent": 3}}}, "about_the_shells": "No symmetry was imposed on the runs. The approximate point group has those of the crystal's operations that keep the nearby atoms within 0.07 Å (0.2 Å in a flexible network, if its bonds match), and the main spins and their couplings within 15%, in HSE06 or on a mesh if one was run. Spins and tensors are averaged over it, since the supercell and its k-point often have less symmetry than the defect. Where they split like nuclei by more than that, the group found is too low. A shell is the nuclei of one element that lie about as far from the defect's middle and whose principal values match within about 5% of the largest, by symmetry or by chance. Its values are their mean, and its place, neighbours and axis are those of one of them. Only the defect's own atoms, those with the most spin and the most strongly coupled are given, and none that lies nearly as close to the defect's image in the next cell. The values are for one frozen structure, whose spin can be gathered on fewer atoms than ESR finds. A real centre that hops or tunnels between like distortions shows their average, and one on another of the host's sites may differ.", "approximate_point_group": "Cs", "shells": [{"nucleus": "⁴³Ca", "count": 1, "role": "the defect's own", "place_Å": "-0.84 0.48 -1.38", "from_the_nearest_atom_with_the_most_spin_Å": 2.25, "neighbours": "5 N at 2.20 to 2.92 Å", "spin_on_each_atom": {"HSE06": 0.087, "DD-PBE0": 0.083, "r²SCAN": 0.071, "PBEsol": 0.057, "PBEsol on the mesh": 0.063}, "spin_in_its_sphere_in_HSE06": {"s": 0.013, "p": 0.02, "d": 0.059}, "isotropic_a_MHz": {"HSE06": -18.9, "DD-PBE0": -11.9, "r²SCAN": -4.97, "PBEsol": 3.12, "PBEsol on the mesh": 3.28}, "axial_b_MHz": {"HSE06": -3.06, "DD-PBE0": -2.86, "r²SCAN": -2.74, "PBEsol": -2.56, "PBEsol on the mesh": -2.53}, "principal_values_in_HSE06_MHz": [-25.0, -18.9, -12.8], "quadrupole_coupling_eQVzz/h_MHz": {"HSE06": -3.37, "DD-PBE0": -3.02, "r²SCAN": -2.46, "PBEsol": -1.93, "PBEsol on the mesh": -1.96}, "η_in_HSE06": 0.88}, {"nucleus": "⁴⁵Sc", "count": 1, "role": "the defect's own", "place_Å": "0.84 -0.48 1.38", "from_the_nearest_atom_with_the_most_spin_Å": 4.84, "neighbours": "4 N at 2.02 to 2.08 Å", "spin_on_each_atom": {"HSE06": 0.0, "DD-PBE0": 0.001, "r²SCAN": 0.002, "PBEsol": 0.004, "PBEsol on the mesh": 0.003}, "isotropic_a_MHz": {"HSE06": -0.19, "DD-PBE0": -0.27, "r²SCAN": -0.29, "PBEsol": -0.64, "PBEsol on the mesh": -0.67}, "core's_part_of_a_in_HSE06_MHz": -0.03, "axial_b_MHz": {"HSE06": -0.09, "DD-PBE0": -0.1, "r²SCAN": -0.09, "PBEsol": -0.04, "PBEsol on the mesh": -0.15}, "principal_values_in_HSE06_MHz": [-0.37, -0.19, -0.02], "quadrupole_coupling_eQVzz/h_MHz": {"HSE06": 7.48, "DD-PBE0": 7.51, "r²SCAN": 7.64, "PBEsol": 7.76, "PBEsol on the mesh": 7.46}, "η_in_HSE06": 0.89}, {"nucleus": "⁶⁹Ga", "count": 2, "place_Å": "0.94 3.26 -1.13", "from_the_nearest_atom_with_the_most_spin_Å": 1.96, "neighbours": "4 N at 1.93 to 1.96 Å", "spin_on_each_atom": {"HSE06": -0.008, "DD-PBE0": -0.007, "r²SCAN": -0.007, "PBEsol": -0.002, "PBEsol on the mesh": -0.002}, "spin_in_its_sphere_in_HSE06": {"s": -0.006, "p": -0.012, "d": 0.009}, "isotropic_a_MHz": {"HSE06": -50.1, "DD-PBE0": -47.9, "r²SCAN": -45.3, "PBEsol": -28.6, "PBEsol on the mesh": -29.8}, "axial_b_MHz": {"HSE06": 0.96, "DD-PBE0": 1.22, "r²SCAN": 1.33, "PBEsol": 1.12, "PBEsol on the mesh": 1.28}, "principal_values_in_HSE06_MHz": [-51.6, -50.4, -48.2], "axis_of_b_in_HSE06": "0.38 0.91 -0.17", "quadrupole_coupling_eQVzz/h_MHz": {"HSE06": 22.6, "DD-PBE0": 21.3, "r²SCAN": 17.9, "PBEsol": 13.9, "PBEsol on the mesh": 14.7}, "η_in_HSE06": 0.16}, {"nucleus": "⁶⁹Ga", "count": 2, "place_Å": "-2.43 3.29 -1.13", "from_the_nearest_atom_with_the_most_spin_Å": 1.96, "neighbours": "4 N at 1.92 to 1.96 Å", "spin_on_each_atom": {"HSE06": -0.008, "DD-PBE0": -0.007, "r²SCAN": -0.007, "PBEsol": -0.001, "PBEsol on the mesh": -0.001}, "spin_in_its_sphere_in_HSE06": {"s": -0.006, "p": -0.011, "d": 0.008}, "isotropic_a_MHz": {"HSE06": -49.9, "DD-PBE0": -47.2, "r²SCAN": -45.3, "PBEsol": -29.3, "PBEsol on the mesh": -30.0}, "axial_b_MHz": {"HSE06": 0.89, "DD-PBE0": 1.1, "r²SCAN": 1.19, "PBEsol": 1.13, "PBEsol on the mesh": 1.25}, "principal_values_in_HSE06_MHz": [-51.3, -50.3, -48.1], "axis_of_b_in_HSE06": "-0.36 0.92 -0.15", "quadrupole_coupling_eQVzz/h_MHz": {"HSE06": 21.8, "DD-PBE0": 20.6, "r²SCAN": 17.5, "PBEsol": 13.8, "PBEsol on the mesh": 14.4}, "η_in_HSE06": 0.42}, {"nucleus": "¹⁴N", "count": 2, "role": "the one with the most spin in HSE06", "place_Å": "-0.75 2.67 -1.93", "neighbours": "3 Ga at 1.96 to 1.99 Å and 1 Ca at 2.25 Å", "spin_on_each_atom": {"HSE06": 0.752, "DD-PBE0": 0.698, "r²SCAN": 0.584, "PBEsol": 0.391, "PBEsol on the mesh": 0.433}, "spin_in_its_sphere_in_HSE06": {"s": 0.019, "p": 0.496}, "isotropic_a_MHz": {"HSE06": 13.8, "DD-PBE0": 12.1, "r²SCAN": 19.3, "PBEsol": 5.92, "PBEsol on the mesh": 6.58}, "core's_part_of_a_in_HSE06_MHz": -18.0, "axial_b_MHz": {"HSE06": 17.7, "DD-PBE0": 16.6, "r²SCAN": 14.1, "PBEsol": 8.92, "PBEsol on the mesh": 9.92}, "principal_values_in_HSE06_MHz": [49.2, -3.97, -3.95], "axis_of_b_in_HSE06": "0.00 0.95 -0.31", "quadrupole_coupling_eQVzz/h_MHz": {"HSE06": 3.96, "DD-PBE0": 3.47, "r²SCAN": 2.29, "PBEsol": 0.49, "PBEsol on the mesh": 0.81}, "η_in_HSE06": 0.02}, {"nucleus": "⁶⁹Ga", "count": 2, "place_Å": "-0.74 2.34 -3.89", "from_the_nearest_atom_with_the_most_spin_Å": 1.99, "neighbours": "4 N at 1.91 to 1.99 Å", "spin_on_each_atom": {"HSE06": -0.005, "DD-PBE0": -0.005, "r²SCAN": -0.006, "PBEsol": 0.0, "PBEsol on the mesh": 0.0}, "spin_in_its_sphere_in_HSE06": {"s": -0.005, "p": -0.01, "d": 0.008}, "isotropic_a_MHz": {"HSE06": -41.3, "DD-PBE0": -40.3, "r²SCAN": -42.6, "PBEsol": -28.6, "PBEsol on the mesh": -29.4}, "axial_b_MHz": {"HSE06": 0.94, "DD-PBE0": 0.91, "r²SCAN": 0.76, "PBEsol": 0.8, "PBEsol on the mesh": 0.86}, "principal_values_in_HSE06_MHz": [-43.1, -41.4, -39.4], "quadrupole_coupling_eQVzz/h_MHz": {"HSE06": 26.1, "DD-PBE0": 24.6, "r²SCAN": 20.9, "PBEsol": 16.1, "PBEsol on the mesh": 17.4}, "η_in_HSE06": 0.59}, {"nucleus": "⁶⁹Ga", "count": 2, "place_Å": "2.45 5.97 -1.17", "from_the_nearest_atom_with_the_most_spin_Å": 4.66, "neighbours": "4 N at 1.93 to 1.95 Å", "spin_on_each_atom": {"HSE06": 0.004, "DD-PBE0": 0.004, "r²SCAN": 0.003, "PBEsol": 0.003, "PBEsol on the mesh": 0.003}, "spin_in_its_sphere_in_HSE06": {"p": 0.004, "d": 0.002}, "isotropic_a_MHz": {"HSE06": -5.58, "DD-PBE0": -6.91, "r²SCAN": -9.0, "PBEsol": -6.94, "PBEsol on the mesh": -5.33}, "axial_b_MHz": {"HSE06": 1.63, "DD-PBE0": 1.7, "r²SCAN": 1.38, "PBEsol": 1.09, "PBEsol on the mesh": 1.26}, "principal_values_in_HSE06_MHz": [-7.28, -7.14, -2.31], "axis_of_b_in_HSE06": "0.82 0.47 0.32", "quadrupole_coupling_eQVzz/h_MHz": {"HSE06": 5.11, "DD-PBE0": 5.02, "r²SCAN": 3.84, "PBEsol": 2.62, "PBEsol on the mesh": 2.95}, "η_in_HSE06": 0.97}, {"nucleus": "¹⁴N", "count": 2, "place_Å": "0.85 5.06 -1.82", "from_the_nearest_atom_with_the_most_spin_Å": 2.89, "neighbours": "4 Ga at 1.93 to 1.96 Å", "spin_on_each_atom": {"HSE06": 0.067, "DD-PBE0": 0.073, "r²SCAN": 0.069, "PBEsol": 0.059, "PBEsol on the mesh": 0.062}, "spin_in_its_sphere_in_HSE06": {"s": 0.002, "p": 0.051}, "isotropic_a_MHz": {"HSE06": 1.99, "DD-PBE0": 1.68, "r²SCAN": 2.23, "PBEsol": 0.84, "PBEsol on the mesh": 0.99}, "core's_part_of_a_in_HSE06_MHz": -1.88, "axial_b_MHz": {"HSE06": 1.9, "DD-PBE0": 2.03, "r²SCAN": 1.84, "PBEsol": 1.32, "PBEsol on the mesh": 1.5}, "principal_values_in_HSE06_MHz": [5.78, 0.1, 0.09], "axis_of_b_in_HSE06": "0.39 0.92 -0.05", "quadrupole_coupling_eQVzz/h_MHz": {"HSE06": 0.32, "DD-PBE0": 0.37, "r²SCAN": 0.36, "PBEsol": 0.31, "PBEsol on the mesh": 0.26}, "η_in_HSE06": 0.46}], "agreement_between_methods": {"about": "Each is against HSE06. The overlap is 1 − Σ|s − s′|/Σ(|s| + |s′|) over all atoms, and is 1 where their spins are the same. The counts and the mean are over the shells above that have a principal value of 5 MHz or more in HSE06, and the mean is of the changes' sizes, in the principal value whose axis lies nearest to that of HSE06's largest.", "DD-PBE0": {"overlap_of_the_atoms'_spins": 0.95, "shells_with_the_same_sign_of_a": "7 of 7", "same_strongest_shell": true, "mean_change_in_the_largest_principal_value_percent": 10}, "r²SCAN": {"overlap_of_the_atoms'_spins": 0.83, "shells_with_the_same_sign_of_a": "7 of 7", "same_strongest_shell": true, "mean_change_in_the_largest_principal_value_percent": 18}, "PBEsol": {"overlap_of_the_atoms'_spins": 0.63, "shells_with_the_same_sign_of_a": "6 of 7", "same_strongest_shell": false, "mean_change_in_the_largest_principal_value_percent": 44}}, "host_crystal": {"space_group": "P6_3mc", "primitive_cell_Å": ["3.1839 0.0000 0.0000", "-1.5920 2.7574 0.0000", "0.0000 0.0000 5.1846"], "supercell_matrix": [[3, -1, 1], [-2, -3, 2], [1, -2, -2]], "nearest_image_Å": 12.6}, "run_times": ["a rough start in PBEsol or PBEsol+U, an HSE06 relaxation, and the couplings in HSE06 and then in the three other methods, and in PBEsol on a mesh, in VASP (156 atoms): 7,686 s on 32 vCPUs (AMD EPYC)."]}